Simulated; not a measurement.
{"formula": "NOF", "space_group": "P2_12_12_1", "property": "electric field gradients and quadrupole couplings", "method": {"name": "r²SCAN+rVV10", "program": "dft", "known_error": "In our tests on 74 crystals, 83 quadrupole couplings of various elements lay typically 10% from the measured ones, and within 25% four times in five, though small ones can be far off."}, "notes": ["The gradients are for atoms at rest. Vzz is the tensor's principal value of largest size. A coupling is the size of eQVzz/h, for the isotope's tabulated quadrupole moment Q (Stone, IAEA, INDC(NDS)-0833, 2021).", "The remaining notes are on the crystal's structure and ground state.", "In a crystal of molecules, the gap in r²SCAN+rVV10 was typically 35 to 45% narrower than by G₀W₀ in our tests."], "structure": {"cell": {"a": 3.836, "b": 4.151, "c": 10.08}, "sites": [["N", "4a", 0.1823, -0.0133, 0.0904], ["O", "4a", 0.0866, 0.0499, 0.6543], ["F", "4a", 0.0078, 0.3507, 0.1233]], "relaxed_in": "r²SCAN+rVV10", "starting_structure": "a calculated one from the Materials Project"}, "values": {"sites": {"N": {"Vzz_1e21_V_per_m2": -12.7, "asymmetry": 0.11, "Vzz_axis": "at 16° to its shortest bond (to O)", "isotope": "14N", "quadrupole_coupling_size_MHz": 6.27, "highest_NQR_line_MHz": 4.87}, "O": {"Vzz_1e21_V_per_m2": -10.8, "asymmetry": 0.8, "isotope": "17O", "quadrupole_coupling_size_MHz": 6.71, "highest_NQR_line_MHz": 1.83}, "F": {"Vzz_1e21_V_per_m2": 18.4, "asymmetry": 0.3}}}, "ground_state": {"method": "r²SCAN+rVV10", "program": "dft", "energy_above_hull_meV_per_atom": 0, "magnetic_order": "none"}, "notes_on_the_results": {"notes": ["Among the atoms of N, Vzz lies along 4 different directions.", "By Löwdin's projections, N's p orbital along the axis of Vzz holds 1.20 electrons, and the two across it 0.84 each on average. These counts move charge from anions to cations, so they compare only between sites with like neighbours, and to about 0.03 electron. In our tests such counts followed large changes of a gradient, but not always those of about 10%."]}, "run_times": {"this_property": ["r²SCAN+rVV10 single point with electric field gradients (12 atoms, 240 k-points): 13 s on 4 vCPUs (AMD EPYC).", "r²SCAN+rVV10 single point (12 atoms, 240 k-points): 22 s on 4 vCPUs (AMD EPYC).", "Together these used 2.3 vCPU-minutes."]}}